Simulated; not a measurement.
{"formula": "YbPdGe", "space_group": "Imm2", "property": "Bader charges", "method": {"name": "r²SCAN, with Bader's analysis of the density", "program": "our DFT code", "known_error": "In our tests on over 100 crystals, our DFT code's and VASP's mean charges of an element differed by 0.01 e in the median, and by about 0.3 e at most, in perchlorates, where our DFT code's match a calculation with all the electrons."}, "notes": ["Sites are numbered by element in the order of the structure's list, and are given only where an element's atoms differ by 0.05 e or more.", "A Bader charge is not an oxidation state: in a salt it's usually smaller, and in an alloy it also counts how the atoms share the space.", "Our own script averages the atoms' charges, and gives any maximum of the density on a bond between two like atoms of a non-metal or metalloid to those atoms.", "Electrons between the atoms, as in an electride, count as an atom's unless the density has a maximum there.", "The values leave out spin–orbit coupling.", "The remaining notes are on the crystal's structure and ground state.", "A real form can lie above another if it is made at high pressure or temperature. DFT can also misrank two forms, as r²SCAN puts rutile above anatase, and hcp Co above bcc.", "r²SCAN binds trivalent Yb too weakly, by about 0.6 eV for each Yb atom beyond its usual error, and divalent YbCl₂ by 0.4, in our tests against measurement. It also puts Yb's filled 4f levels too high, which narrows the gap of a compound of divalent Yb or closes it."], "caution": "The crystal's structure or ground state is in some doubt; see the notes after the results.", "structure": {"cell": {"a": 4.386, "b": 21.026, "c": 7.515}, "sites": [["Yb", "2a", 0, 0, 0], ["Yb", "2b", 0, 0.5, 0.0888], ["Yb", "4d", 0, 0.1652, 0.0912], ["Yb", "4d", 0, 0.3323, 1.0003], ["Pd", "4d", 0, 0.0711, 0.3794], ["Pd", "4d", 0, 0.2316, 0.7127], ["Pd", "4d", 0, 0.3962, 0.3774], ["Ge", "4d", 0, 0.0988, 0.7079], ["Ge", "4d", 0, 0.2669, 0.3846], ["Ge", "4d", 0, 0.4369, 0.7066]], "relaxed_in": "r²SCAN", "starting_structure": "a calculated one from the Materials Project"}, "values": {"mean_charges_e": {"Yb": 1.46, "Pd": -0.94, "Ge": -0.51}, "charges_of_unlike_sites_e": {"Yb1": 1.42, "Yb2": 1.48, "Yb3": 1.45, "Yb4": 1.48}, "mean_basin_volumes_Å3": {"Yb": 15.6, "Pd": 21.9, "Ge": 20.3}}, "ground_state": {"method": "r²SCAN", "program": "our DFT code", "energy_above_hull_meV_per_atom": 8, "magnetic_order": "ferrimagnetic", "kind_of_order_is_decided_in_this_method": false}, "notes_on_the_results": {"notes": ["The remaining notes are on the crystal's structure and ground state.", "The crystal lies 8 meV per atom above another structure of this formula, one built by analogy with a form of HoPdGe, in space group Pmmn.", "The magnetic order is undecided, since the lowest states are too close to rank with confidence. DFT often gives a metal weak moments that the real one lacks, so this one's may not be real.", "Spin–orbit coupling takes the ground state's density of states at the Fermi level from 1.23 to 2.50 per eV per atom. So large a change may come from a sharp peak, and is then unreliable.", "Spin–orbit coupling takes the ground state's largest spin moment from 0.33 to 0.15 μB."]}, "run_times": {"this_property": ["Our DFT code, r²SCAN single point with Bader charges, with its SCF unconverged (18 atoms, 288 k-points, spin-polarised): 10 min on 16 vCPUs (AMD EPYC).", "Our DFT code, r²SCAN single point with Bader charges (18 atoms, 288 k-points, spin-polarised): 19 min on 32 vCPUs (AMD EPYC).", "Together these used 13 vCPU-hours."]}}